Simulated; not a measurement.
{"formula": "Sr2PaNpS6", "space_group": "P2_1/c", "property": "relaxed structure and formation energy", "method": {"name": "r²SCAN+rVV10", "program": "dft", "known_error": "On compounds of Pa to Cm in our tests, with or without rVV10, it missed over 50 measured formation enthalpies by 0.07 to 0.08 eV per atom and 147 volumes by 2.2% on average."}, "notes": ["A learned potential took the relaxation's first steps, and DFT finished it. No distortion of lower symmetry was looked for, except any that an order of spins or orbitals brings, so the crystal may be unstable against one.", "The values with spin–orbit coupling rest on a further run, with no atom moved and the spins started along c. All the others leave it out. With Pa to Cm we haven't tested the coupling's effect on the formation energy against measurement, and it can differ much between functionals and between programs.", "The hull is built from a list of measured and predicted phases of these elements, in the same method. Most of those were relaxed by a learned potential and then loosely by DFT, which in a few left the potential's cell as it was.", "In our tests the cohesive energies of Th to Cm missed by up to 1 eV per atom.", "A label such as S1 counts that element's sites, in the structure's order.", "Our list of phases has no other structure of this formula, so none was compared.", "Few compounds of Pa have been made, so a missing competing phase is likelier than usual.", "A partly filled 5f shell has several states in r²SCAN, and a calculation can end in one that is up to 0.1 eV per atom above the lowest, with another gap and another ranking of the magnetic orders.", "The moments on neptunium are the spins alone, without the orbital moment, which opposes the spin and is usually as large or larger. The real moments on neptunium, and their order, may be quite different, or they may vanish.", "Protactinium and neptunium have no stable isotopes, so this crystal is radioactive.", "Its two gaps alone don't show whether spin–orbit coupling has inverted the bands.", "With spin–orbit coupling a gap in r²SCAN+rVV10 is usually too narrow, unless the bands are inverted, so it needn't be nearer the real one than the gap without.", "r²SCAN+rVV10 can choose the wrong magnetic order, or give one to a crystal that really has none."], "caution": "Some of these results are doubtful; see the notes after them.", "values": {"formation_energy_eV_per_atom": -2.159, "energy_above_hull_meV_per_atom": 5, "cohesive_energy_eV_per_atom": 5.57, "band_gap_eV": 0.67, "gap_is_direct": true, "least_direct_gap_eV": 0.67, "density_g_per_cm3": 5.24, "volume_Å3_per_atom": 26.49, "magnetic_order": "ferromagnetic", "kind_of_order_is_decided_in_this_method": false, "net_moment_μB_per_formula_unit": 4.0, "formation_energy_with_spin_orbit_eV_per_atom": -2.149, "band_gap_with_spin_orbit_eV": 0.36, "dimensions_of_bonding": 3, "is_polar": false, "nearest_neighbours_Å": {"Pa–S": 2.63, "Np–S": 2.77, "Sr–S": 2.97}, "neighbours": {"Sr": "8 S at 2.97 to 3.67 Å [1 more S at 4.24 Å]", "Pa": "6 S (2 at 2.63, 2 at 2.64 and 2 at 2.66 Å) [PaS₆ octahedron]", "Np": "6 S at 2.77 Å [NpS₆ octahedron]", "S1": "1 Pa at 2.64 Å, 1 Np at 2.77 Å and 2 Sr at 2.97 and 2.99 Å", "S2": "1 Pa at 2.66 Å, 1 Np at 2.77 Å and 3 Sr (1 at 3.02, 1 at 3.19 and 1 at 3.67 Å)", "S3": "1 Pa at 2.63 Å, 1 Np at 2.77 Å and 3 Sr (1 at 3.00, 1 at 3.26 and 1 at 3.56 Å)"}, "lowest_mixture_of_other_formulas": [{"formula": "PaNpS4", "space_group": "P4/mmm", "share_of_atoms": 0.6, "formation_energy_eV_per_atom": -1.947, "structure_is_from": "Alexandria"}, {"formula": "SrS", "space_group": "Fm-3m", "share_of_atoms": 0.4, "formation_energy_eV_per_atom": -2.489, "structure_is_from": "the Materials Project"}], "energy_above_that_mixture_meV_per_atom": 5}, "structure": {"cell": {"a": 6.943, "b": 7.504, "c": 12.284, "beta": 124.12}, "sites": [["Sr", "4e", 0.2803, 0.0821, 0.7524], ["Pa", "2a", 0, 0, 0], ["Np", "2d", 0.5, 0, 0.5], ["S", "4e", 0.1209, 0.0449, 0.2437], ["S", "4e", 0.2467, 0.7006, 0.0673], ["S", "4e", 0.3679, 0.1859, 0.0599]], "relaxed_in": "r²SCAN+rVV10", "before_relaxation": {"source": "a calculated one from the Alexandria database", "space_group": "P2_1/c", "cell": {"a": 7.008, "b": 7.489, "c": 12.37, "beta": 124.38}, "sites": [["Sr", "4e", 0.278, 0.0774, 0.7512], ["Pa", "2a", 0, 0, 0], ["Np", "2d", 0.5, 0, 0.5], ["S", "4e", 0.1293, 0.0416, 0.2462], ["S", "4e", 0.2526, 0.7015, 0.0642], ["S", "4e", 0.3641, 0.1926, 0.0596]]}}, "notes_on_the_results": {"notes": ["Through its 8 S, Sr shares faces with 1 Pa and 1 Np, edges with 4 Sr, 2 Pa and 2 Np, and corners with 6 Sr, 1 Pa and 1 Np. Through its 6 S, Pa shares faces with 2 Sr, edges with 4 Sr, and corners with 2 Sr and 6 Np. Through its 6 S, Np shares faces with 2 Sr, edges with 4 Sr, and corners with 2 Sr and 6 Pa.", "The formation energy is relative to fcc Sr (ferromagnetic in r²SCAN+rVV10, unlike the real metal; the moments lower that metal by about 8 meV per Sr atom), tetragonal Pa, α-Np and orthorhombic S₈.", "The magnetic order is undecided, since the states that were compared may fill their orbitals differently.", "The band gap is direct, at the zone-boundary point k = (0.5, 0, 0). Both edges of the gap belong to the majority spin. r²SCAN puts the filled 5f levels of neptunium too high and the empty ones too low, so the real gap may be much wider than r²SCAN's. Here k is in the reciprocal axes of the conventional cell."]}, "run_times": {"relaxation_and_ground_state": ["The learned potential PET-OMat, first guess at the structure, which DFT may not use (20 atoms): 10 s on 4 vCPUs (Intel Xeon).", "r²SCAN+rVV10 single point, 14 runs (spin-polarised): from 45 s (20 atoms, 24 k-points) to 4.2 min (20 atoms, 80 k-points) on 16 vCPUs, summing to 26 min.", "r²SCAN+rVV10 single point, 2 runs (40 atoms, 45 k-points, spin-polarised): 10 to 20 min each on 32 vCPUs (Intel Xeon).", "r²SCAN+rVV10 relaxation, 2 runs (spin-polarised): 4.4 min (20 atoms, 36 k-points, 6 steps) and 8.4 min (40 atoms, 24 k-points, 4 steps) on 16 vCPUs.", "r²SCAN+rVV10 relaxation (40 atoms, 24 k-points, spin-polarised, 4 steps): 18 min on 32 vCPUs (Intel Xeon).", "r²SCAN+rVV10 single point with band energies, 4 runs (20 atoms, spin-polarised): from 79 s (24 k-points, bands at 15 k-points) to 7.1 min (80 k-points, bands at 98 k-points) on 16 vCPUs, summing to 18 min.", "r²SCAN+rVV10+SOC single point with band energies, 2 runs (20 atoms, 24 k-points): 31 min (with a search for the band edges over many further k-points) and 45 min (bands at 15 k-points) on 16 vCPUs.", "Together these used 61 vCPU-hours."]}}